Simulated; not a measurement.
{"formula": "PrCuO2", "space_group": "R-3m", "property": "relaxed structure and formation energy", "method": {"name": "r²SCAN", "program": "our DFT code", "known_error": "On compounds of trivalent lanthanides with 4f in the core in our tests, it missed measured volumes by 1.5% and five formation enthalpies by 0.1 eV per atom on average. Its competing phases and elements may have used any of our builds. Put on one zero, their energies agreed within 0.13 meV per atom in nine of ten, but about one magnetic run in fifty ended in another state."}, "notes": ["A learned potential took the relaxation's first steps, and DFT finished it. No distortion of lower symmetry was looked for, except any that an order of spins or orbitals brings, so the crystal may be unstable against one.", "The hull is built from a list of measured and predicted phases of these elements, in the same method. Most of those were relaxed by a learned potential and then loosely by DFT, which in a few left the potential's cell as it was.", "The formation energy is relative to double hcp Pr, fcc Cu and O₂ molecules.", "Pr is calculated as trivalent, with its 4f electrons held in the core, so their moment and levels are left out. Its PAW file is pslibrary's, regenerated with an added f projector that was set by agreement with VASP.", "r²SCAN puts Cu's and Ag's filled d levels too high, so such a compound's gap is typically 0.8 to 1.5 eV too narrow, and can close."], "values": {"formation_energy_eV_per_atom": -2.396, "energy_above_hull_meV_per_atom": 35, "band_gap_eV": 2.58, "gap_is_direct": false, "least_direct_gap_eV": 2.66, "density_g_per_cm3": 5.55, "volume_Å3_per_atom": 17.69, "magnetic_order_without_4f_moments": "none", "dimensions_of_bonding": 3, "is_polar": false, "nearest_neighbours_Å": {"Cu–O": 1.8, "Pr–O": 2.43}, "neighbours": {"Pr": "6 O at 2.43 Å [PrO₆ octahedron, angles 77 to 103°]", "Cu": "2 O at 1.80 Å (180° apart)", "O": "1 Cu at 1.80 Å and 3 Pr at 2.43 Å"}, "shortest_distances_of_other_pairs_Å": {"Pr–Cu": 3.58, "Pr–Pr": 3.8, "Cu–Cu": 3.8}, "lowest_mixture_of_other_formulas": [{"formula": "Pr2CuO4", "space_group": "I4/mmm", "share_of_atoms": 0.875, "formation_energy_eV_per_atom": -2.778, "structure_is_from": "the Materials Project"}, {"formula": "Cu", "share_of_atoms": 0.125}], "energy_above_that_mixture_meV_per_atom": 35}, "measured": ["Measured at an unlisted temperature: a = 3.750 Å and c = 17.090 Å (Haas and Kordes, Zeitschrift für Kristallographie 129, 259, 1969; COD 9008170). The relaxed volume is 2.0% larger. In the measured cell, the relaxed fractional coordinates put every atom within 0.05 Å of its measured place. One Cu atom's 2 nearest O in the measured crystal lie at a mean of 1.85 Å, and in the relaxed one the same atoms lie at a mean of 1.80 Å. Either the calculation or the measurement may be at fault, since published coordinates are often much less sure than the cell.", "Measured: volume 17.34 Å³/atom (diffraction)."], "structure": {"cell": {"a": 3.796, "c": 17.014}, "sites": [["Pr", "3a", 0, 0, 0], ["Cu", "3b", 0, 0, 0.5], ["O", "6c", 0, 0, 0.3944]], "relaxed_in": "r²SCAN", "before_relaxation": {"source": "a measured one from the Crystallography Open Database", "space_group": "R-3m", "cell": {"a": 3.75, "c": 17.09}, "sites": [["Pr", "3a", 0, 0, 0], ["Cu", "3b", 0, 0, 0.5], ["O", "6c", 0, 0, 0.392]]}}, "notes_on_the_results": {"notes": ["Through its 6 O, Pr shares edges with 6 Pr. That count leaves out Cu.", "Another structure of this formula, one built by analogy in space group P6_3/mmc, lies 1 meV per atom below the crystal, which counts as a tie, and has nearly the same volume.", "The relaxed crystal is itself among the listed phases, one from the Materials Project, and the Materials Project or the COD lists a sample in its space group.", "Holding 4f in the core leaves false steps in formation energy from one lanthanide to the next. In our tests against measurement, and relative to La₂O₃, the sesquioxides in plain r²SCAN are bound too weakly by 0.4 eV for each Pr, 0.25 for Nd and 0.1 for Sm, and too strongly by up to 0.1 for Tb to Er and 0.2 for Tm. Gd's and Lu's, with 4f in the valence, are 0.15 and 0.2 too weak on that scale. The steps are smaller in alloys. The energy above the hull mostly cancels these steps. r²SCAN binds monovalent Cu in oxides too weakly against divalent Cu and the metal, by about 0.1 eV for each Cu atom in our test against measurement. So it makes Cu₂O unstable against CuO and Cu, though the real one is stable. A frozen 4f shell overstates the lanthanides' contraction. In our r²SCAN tests against measured cells, insulators' volumes were typically 2% too large with Pr or Nd and 1 to 2% too small with Dy to Tm, against 0.5% too large with Y, La or Lu. Pr's filled 4f level can really lie above the anions' bands, and narrow the gap greatly. Pr₂O₃'s measured optical gap is 3.9 eV (quoted by Boust et al., arXiv:2110.00400), while in our test HSE06 gave 5.3 with Pr's 4f shell frozen.", "No moments survive from a start with parallel spins.", "The band gap is indirect, from the zone-boundary point k = (0, 0, 1.5) to the zone-boundary point k = (0.5, 0, 0.5). The least direct gap lies at the zone-boundary point k = (0.5, 0, 0.5). Here k is in the reciprocal axes of the conventional cell."]}, "run_times": {"relaxation_and_ground_state": ["Our DFT code, r²SCAN single point, 2 runs (4 atoms): 7 s (196 k-points, spin-polarised) and 10 s (675 k-points) on 4 vCPUs (AMD EPYC).", "Our DFT code, r²SCAN relaxation (4 atoms, 196 k-points, 6 steps): 12 s on 4 vCPUs (AMD EPYC).", "Our DFT code, r²SCAN single point with band energies, 2 runs (4 atoms, 196 k-points): 8 s (bands at 100 k-points) and 8 s (bands at 8 k-points) on 4 vCPUs (AMD EPYC).", "Together these used 3.0 vCPU-minutes."]}}